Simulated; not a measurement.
{"formula": "V6PdGe", "space_group": "Pm-3", "property": "Bader charges", "method": {"name": "r²SCAN, with Bader's analysis of the density", "program": "our DFT code", "known_error": "In our tests on over 100 crystals, our DFT code's and VASP's mean charges of an element differed by 0.01 e in the median, and by about 0.3 e at most, in perchlorates, where our DFT code's match a calculation with all the electrons."}, "notes": ["A Bader charge is not an oxidation state: in a salt it's usually smaller, and in an alloy it also counts how the atoms share the space.", "Our own script averages the atoms' charges, and gives any maximum of the density on a bond between two like atoms of a non-metal or metalloid to those atoms.", "Electrons between the atoms, as in an electride, count as an atom's unless the density has a maximum there.", "The remaining notes are on the crystal's structure and ground state.", "r²SCAN can give a metal moments that are too large, or that the real one lacks, and can choose the wrong order."], "caution": "The crystal's structure or ground state is in some doubt; see the notes after the results.", "structure": {"cell": {"a": 4.789}, "sites": [["V", "6f", 0.2507, 0, 0.5], ["Pd", "1a", 0, 0, 0], ["Ge", "1b", 0.5, 0.5, 0.5]], "relaxed_in": "r²SCAN", "starting_structure": "a calculated one, made by putting other elements into a structure from the Materials Project or the Crystallography Open Database and relaxing it with the learned potential PET-OMat"}, "values": {"mean_charges_e": {"V": 0.54, "Pd": -1.82, "Ge": -1.43}, "mean_basin_volumes_Å3": {"V": 11.8, "Pd": 20.0, "Ge": 19.0}}, "ground_state": {"method": "r²SCAN", "program": "our DFT code", "energy_above_hull_meV_per_atom": 28, "magnetic_order": "antiferromagnetic"}, "notes_on_the_results": {"notes": ["The remaining notes are on the crystal's structure and ground state.", "In its magnetic order, a distortion strains the crystal by up to 0.7% and shifts atoms by up to 0.02 Å, which is averaged out in the structure that is given."]}, "run_times": {"this_property": ["Our DFT code, r²SCAN single point with Bader charges (8 atoms, 864 k-points, spin-polarised): 35 s on 16 vCPUs (AMD EPYC)."]}}